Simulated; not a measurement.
{"material": "amorphous Zr₃₆Hf₂₆Nb₂₃Sr₁₅ oxide", "nominal_atomic_percent": {"Hf": 8.77, "Nb": 7.76, "O": 66.27, "Sr": 5.06, "Zr": 12.14}, "how_its_cells_were_made": "The learned potential PET-MAD-S 1.6 cooled 6 melts of about 101 atoms (starting temperature 3900 to 4400 K) at 85 to 96 K/ps, with its pressure corrected to DFT's, to 45% of their starting temperature, and then to 300 K in a few ps. VASP, in r²SCAN+rVV10 without spin, then relaxed each glass's atoms and volume at 0 K. Springs kept the hot anions from pairing. So fast a quench leaves more disorder than a real glass has, and the composition may really crystallise or unmix.", "cell": "Number 5 of 6. One cell's values scatter about the glass's.", "atoms_in_the_cell": {"Hf": 8, "Nb": 8, "O": 65, "Sr": 5, "Zr": 12}, "structure": {"method": "A learned potential's quench, last relaxed in r²SCAN+rVV10 by our DFT code.", "cubic_cell_side_angstrom": 10.915, "positions_angstrom": {"Hf": [[4.01, 8.73, 1.51], [7.17, 8.59, 6.35], [1.2, 9.03, 3.35], [7.84, 0.79, 6.77], [1.63, 6.35, 6.04], [4.49, 7.3, 4.6], [0.61, 3.32, 0.84], [8.11, 3.06, 2.43]], "Nb": [[10.56, 2.34, 6.43], [1.67, 4.4, 8.69], [6.87, 3.81, 5.8], [3.83, 10.14, 6.73], [3.7, 4.09, 5.24], [9.95, 6.92, 4.71], [5.34, 2.95, 0.81], [0.09, 0.92, 9.42]], "O": [[1.5, 6.18, 8.19], [3.89, 4.16, 0.96], [8.6, 7.19, 5.95], [7.56, 7.81, 8.33], [0.28, 7.8, 6.62], [10.67, 5.4, 5.6], [3.19, 8.33, 3.44], [3.42, 2.68, 4.16], [7.08, 10.11, 10.37], [6.63, 1.88, 5.55], [10.15, 2.42, 10.4], [4.31, 0.6, 7.97], [10.85, 10.83, 2.67], [2.15, 9.59, 7.16], [6.88, 2.11, 8.19], [0.73, 1.02, 7.52], [9.12, 8.36, 10.74], [8.94, 9.62, 7.01], [2.65, 10.48, 2.35], [8.5, 4.67, 9.76], [3.56, 9.99, 10.83], [7.1, 4.95, 7.18], [5.09, 9.03, 5.73], [6.34, 4.1, 2.06], [5.74, 9.38, 2.29], [1.19, 4.94, 1.91], [1.03, 10.74, 10.82], [6.75, 10.3, 7.8], [0.45, 8.32, 1.61], [7.8, 4.27, 4.12], [5.39, 8.26, 10.84], [6.53, 7.35, 4.59], [10.79, 9.81, 8.71], [4.91, 3.42, 6.61], [9.27, 1.39, 8.23], [1.24, 10.43, 4.85], [4.38, 8.91, 8.32], [10.14, 8.94, 4.48], [3.44, 3.94, 8.9], [0.14, 3.59, 7.85], [1.68, 2.11, 10.12], [0.82, 4.78, 10.3], [3.58, 0.32, 5.2], [7.48, 10.22, 5.1], [4.9, 6.62, 2.58], [5.9, 3.67, 9.96], [1.7, 2.02, 1.95], [8.83, 3.07, 6.25], [7.33, 6.68, 1.22], [9.76, 3.73, 1.72], [1.0, 7.19, 4.21], [4.56, 1.58, 1.83], [9.73, 0.65, 5.67], [2.9, 7.19, 0.74], [3.51, 6.91, 6.26], [5.46, 4.95, 4.75], [8.55, 9.66, 2.13], [8.06, 1.33, 3.24], [8.98, 6.46, 3.21], [2.28, 4.35, 6.47], [0.72, 2.35, 4.91], [4.58, 1.47, 10.31], [7.34, 2.27, 0.67], [9.42, 0.1, 10.39], [3.02, 5.56, 4.14]], "Sr": [[9.95, 6.24, 0.95], [5.62, 0.39, 3.8], [2.08, 8.39, 9.37], [6.32, 6.11, 9.66], [9.38, 5.76, 7.76]], "Zr": [[2.03, 1.11, 3.86], [9.11, 10.64, 3.83], [6.84, 5.96, 3.09], [2.82, 0.89, 0.58], [8.61, 9.49, 9.05], [3.0, 5.65, 1.98], [10.27, 9.87, 0.93], [5.24, 10.15, 9.55], [0.09, 9.81, 6.57], [7.14, 8.69, 0.98], [8.17, 2.78, 9.74], [4.91, 2.55, 8.51]]}}, "density": {"method": "The volume that VASP's r²SCAN+rVV10 gave after the learned potential's quench.", "known_error": "It was 4% from the measured density (root mean square) in 45 oxide glasses and dense films.", "g_per_cm3": 6.06}, "thermal_conductivity": {"method": "Calculated by the harmonic theory of Allen and Feldman, in r²SCAN+rVV10 without spin, by our plane-wave PAW DFT code. That relaxed the cell's atoms again at its volume, to 0.003 eV/Å, and found its force constants by perturbation theory, at 500 eV and Γ. They were interpolated to 4×4×4 wavevectors, with the long-ranged forces of the Born charges. A mode's diffusivity sums its couplings to the others by the heat flux, and we gave that sum's delta function a Gaussian's standard deviation of 1.1 meV, which is four spacings of the lower half of the modes. The modes have Bose–Einstein statistics, and the structure is frozen at every temperature. Anharmonicity, the long free paths of sound waves, any electrons' heat and a film's interfaces are left out.", "known_error": "It usually reads low, and it failed its check on films. For about 55 bulk oxide glasses at room temperature, it gave a median 0.8 of the measured value, and 0.65 to 1.1 for eight in ten. About a quarter of those were measured as diffusivities, which we multiplied by our own heat capacities. For 19 oxide and nitride films the median was 0.8 too, but that range was 0.5 to 1.6, and it predicted the changes between one laboratory's films no better than assuming none. In–Zn and In–Ga–Zn oxides read 0.45 to 0.75, and no oxide of Hf or Zr could be checked. Other temperatures are nearly unchecked, and the cold values can be much lower still, as Si₃N₄'s was at 100 K.", "at_300_k_w_per_m_k": 0.823, "along_x_y_and_z_at_300_k_w_per_m_k": [0.879, 0.721, 0.87], "by_temperature_w_per_m_k": {"100 K": 0.415, "150 K": 0.572, "200 K": 0.685, "250 K": 0.766, "300 K": 0.823, "400 K": 0.895, "500 K": 0.936, "600 K": 0.96}}, "dielectric_response": {"method": "Perturbation theory in r²SCAN+rVV10 by our DFT code, on a shifted 2×2×2 mesh, with the ions' part from the harmonic modes at Γ. One soft mode can dominate that part in a cell.", "known_error": "These weren't themselves checked against measurements. In 356 oxide cells both constants were a median 2% above those of a method in VASP, whose static constant erred by about 25% against measured oxides. That one was 1.6 to 1.8 times too high for five of nine films with much La or Zr, and only 0.4 to 0.6 of the four highest measured constants, those of Nb₂O₅, SrTa₂O₆, LaLuO₃ and a bismuth borate.", "electronic_dielectric_constant": 4.36, "static_dielectric_constant": 19.1, "mean_born_charges_e": {"Hf": 4.83, "Nb": 5.56, "O": -2.44, "Sr": 2.75, "Zr": 5.16}}, "run_times": ["r²SCAN+rVV10 relaxation, perturbation theory with a field and Allen–Feldman sums in our DFT code (98 atoms): 656 s on 16 vCPUs (AMD EPYC)."]}